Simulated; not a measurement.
{"formula": "Rh2As", "space_group": "Fm-3m", "property": "core-level shift in X-ray photoemission", "of": {"line": "Rh 3d", "reference": "rhodium, in space group 225"}, "method": {"name": "r²SCAN without spin–orbit coupling, with a core electron lifted to the Fermi level on one atom in a supercell of 24 atoms, and the valence electrons relaxed (ΔSCF). Our own script subtracts the reference crystal's result", "program": "VASP 6.6.1", "known_error": "In our tests on 43 lines of metals it missed the measured shifts by 0.3 eV on average, and Pd's and Pt's in intermetallics were about 0.6 too high."}, "notes": ["A positive shift is a higher binding energy than the reference's. The initial-state part is from the level's depth in the ground state, and the screening part is positive where the hole is screened less well than in the reference. Satellites, vibrations and surfaces are left out.", "The level's depth is from the crystal's own cell, and the screening part from two runs of the supercell with the same settings, with the hole and without. There the hole's atom is a species of its own, and the others may have softer PAW files.", "The reference was calculated at its measured structure."], "structure": {"cell": {"a": 5.692}, "sites": [["Rh", "8c", 0.25, 0.25, 0.25], ["As", "4a", 0, 0, 0]], "relaxed_in": "r²SCAN", "starting_structure": "a calculated one from the Materials Project"}, "values": {"binding_energy_from_the_fermi_level_eV": 306.86, "binding_energy_shift_eV": -0.34, "initial_state_part_eV": -0.63, "screening_part_eV": 0.29, "counted_from": "the Fermi level", "reference_counted_from": "the Fermi level"}, "ground_state": {"method": "r²SCAN", "program": "our DFT code", "energy_above_hull_meV_per_atom": 0, "magnetic_order": "none"}, "run_times": {"this_property": ["VASP, r²SCAN ground state with its core levels, 2 runs: 19 s (1 atom, 25×25×25 k-mesh) and 40 s (3 atoms, 17×17×17 k-mesh) on 16 vCPUs (AMD EPYC).", "VASP, r²SCAN ΔSCF core-level binding energy from a ground state and a core-hole run, 2 runs (4×4×4 k-mesh): 3.7 min (24 atoms) and 7.0 min (27 atoms) on 16 vCPUs (AMD EPYC).", "Together these used 3.1 vCPU-hours.", "Its runs, timed or not, include those on its reference."]}}